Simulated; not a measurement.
{"formula": "BaGaPO", "space_group": "P3m1", "property": "spin–orbit splittings at the band edges", "method": {"name": "r²SCAN with spin–orbit coupling", "program": "dft", "known_error": "In our tests on 11 semiconductors with no atom heavier than tellurium, r²SCAN's split-off energies were typically 5% under the measured ones (in Carrier and Wei, arXiv:cond-mat/0403409), while its gaps are usually too narrow, and its spin splittings have had only one test against measurement (Sakano et al., arXiv:1205.3005)."}, "notes": ["The bands, and so the gap, were made self-consistent with spin–orbit coupling, with no atom moved.", "The remaining notes are on the crystal's structure and ground state.", "The gap in r²SCAN is typically 20 to 30% too narrow, by our tests."], "values": {"r²SCAN_gap_without_the_coupling_eV": 1.98, "r²SCAN_gap_with_the_coupling_eV": 1.96, "valence_top_at": "Γ", "conduction_bottom_at": "M", "valence_spin_splitting_meV": 0, "valence_spin_splitting_coefficient_α_eV_Å": "under 0.05", "conduction_spin_splitting_meV": 0, "conduction_spin_splitting_coefficient_α_eV_Å": "under 0.05"}, "structure": {"cell": {"a": 4.032, "c": 6.189}, "sites": [["Ba", "1a", 0, 0, 0], ["Ga", "1b", "1/3", "2/3", 0.4628], ["P", "1c", "2/3", "1/3", 0.5901], ["O", "1b", "1/3", "2/3", 0.1622]], "relaxed_in": "r²SCAN", "starting_structure": "a calculated one from the Open Quantum Materials Database"}, "ground_state": {"method": "r²SCAN", "program": "dft", "energy_above_hull_meV_per_atom": 71, "magnetic_order": "none"}, "notes_on_the_results": {"notes": ["Without the coupling, neither edge is a threefold level that lies clear of the other bands, so no split-off energy is given.", "Spins at the valence edge: the band's two branches lie within 1 meV of each other. Near Γ they have no splitting that is linear in k, or one with a coefficient under 0.05 eV Å.", "Spins at the conduction edge: the band's two branches lie within 1 meV of each other. Near M they have no splitting that is linear in k, or one with a coefficient under 0.05 eV Å. The fit gives about 0.029, which is too small to be resolved here."]}, "run_times": {"this_property": ["r²SCAN+SOC single point with band energies (4 atoms, 144 k-points, with a search for the band edges over many further k-points): 6 s on 16 vCPUs (AMD EPYC)."]}}